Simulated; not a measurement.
{"formula": "Na5HgF8", "space_group": "I-4", "property": "refractive index and optical absorption", "method": {"name": "r²SCAN by independent particles, moved to HSE06's gap, without excitons, local fields, phonons or spin–orbit coupling", "program": "dft", "known_error": "We have no test on magnets, and in our tests on 54 other crystals with direct gaps over 1.2 eV, it missed the refractive index measured below the gap by 3% on average."}, "notes": ["The onsets share the error of HSE06's gap. We have no test on such magnets, and in our tests on 44 magnetic insulators of 3d metals HSE06 missed the measured gap by 0.7 eV on average.", "The remaining notes are on the crystal's structure and ground state.", "r²SCAN can choose the wrong magnetic order, or give one to a crystal that really has none."], "caution": "Some of these results are doubtful; see the notes after them.", "values": {"refractive_index_at_long_wavelengths": 1.74, "electronic_permittivity": 3.01, "refractive_index_at_589_nm": 1.06, "refractive_index_at_589_nm_by_polarisation": {"across c": 1.12, "along c": 1.11}, "birefringence_at_long_wavelengths": 0.283, "birefringence_at_589_nm": 0.027, "abbe_number": null, "onset_of_direct_absorption_at_1_per_μm_eV": 1.76, "onset_above_band_gap_eV": 0.05, "onset_of_direct_absorption_at_10_per_μm_eV": 1.85, "direct_absorption_at_589_nm_per_μm": 23, "efficiency_of_an_ideal_solar_cell_0.5_μm_thick_by_direct_absorption_percent": 25.3}, "structure": {"cell": {"a": 6.896, "c": 7.048}, "sites": [["Na", "2a", 0, 0, 0], ["Na", "8g", 0.1225, 0.2686, 0.6234], ["Hg", "2c", 0, 0.5, 0.25], ["F", "8g", 0.045, 0.199, 0.3023], ["F", "8g", 0.0808, 0.3161, 0.9417]], "relaxed_in": "r²SCAN", "starting_structure": "a calculated one from the Alexandria database"}, "ground_state": {"method": "r²SCAN", "program": "dft", "energy_above_hull_meV_per_atom": 46, "magnetic_order": "antiferromagnetic"}, "notes_on_the_results": {"notes": ["Every transition is moved up by 1.16 eV, which makes the least direct gap 1.76 eV, as in HSE06. The band gap in HSE06 is 1.71 eV, and without phonons nothing is absorbed between the two.", "The transition across r²SCAN's least direct gap is forbidden or nearly so: its Kane energy 2|p|²/m is under 0.01 eV. No transition at that point up to 3.0 eV higher has a mean Kane energy of 1 eV. But absorption is strong just above that gap, so the transition across the least direct gap doesn't describe the edge.", "Up to 9 eV, the mean ε₂, smoothed by 0.1 eV, has 5 peaks, of which the lowest in energy and the most prominent are 3.1 at 2.0 eV, 1.9 at 3.7 eV, 3.9 at 4.4 eV and 0.89 at 7.3 eV.", "Light of 589 nm lies above the direct gap, so the index there is the real part of a complex one, which we haven't tested and which can change fast with the wavelength. The mean index doesn't rise from 656 nm to 486, where it is 2.09 and 1.61, so it has no Abbe number.", "Sunlight (AM1.5G) offers 22.2 mA/cm² above the band gap of 1.71 eV, of which a film 500 nm thick on a mirror, with no reflection at its front, absorbs 19.5. With only the radiative loss of a perfect absorber with that gap, a film's efficiency would be 25.3%. That is as uncertain as the absorption near the edge.", "The shift exceeds the gap that it corrects, so the strength of the absorption near the edge is uncertain. Where that absorption is strong, the index is uncertain too, even at long wavelengths. In a magnet one shift for all transitions is crude, and those within an ion's own shell, which colour many such crystals, are missing. If p, d or f levels of Hg form a band edge, spin–orbit coupling mixes them, which can brighten a weak or forbidden transition, though not one that parity forbids.", "The order of its spins splits polarisations that the given structure makes alike, so the spread of the onsets is unsure, and the birefringence may owe something to that order.", "The remaining notes are on the crystal's structure and ground state.", "At its size, the gap in r²SCAN is typically 20 to 40% too narrow, by our tests, and can be under half the real one."]}, "run_times": {"this_property": ["HSE06 single point with band energies (28 atoms, 30 k-points, bands at 6 k-points, spin-polarised): 3.5 min on 16 vCPUs (Intel Xeon).", "r²SCAN single point with independent-particle optics (28 atoms, 128 k-points, 32-point k-mesh for the optics, 197 bands, k·p interpolation between the k-points, spin-polarised): 75 s on 16 vCPUs (Intel Xeon).", "r²SCAN single point with independent-particle optics (28 atoms, 128 k-points, 1 k-point for the optics, 35 empty bands, spin-polarised): 1.9 min on 16 vCPUs (Intel Xeon).", "Together these used 1.8 vCPU-hours."]}}